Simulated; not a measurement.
{"formula": "K3Ce2ScSe6", "space_group": "C2/m", "property": "magnetic ground state among collinear orders", "method": {"name": "r²SCAN+rVV10", "program": "dft", "known_error": "On compounds of Ce, Yb and the actinides in our tests, it told rightly whether a magnet has a net moment or is an antiferromagnet in 29 of 41, and gave moments to 30 of 43 that have no magnetic order. Its competing phases and elements may have used any of our builds. Put on one zero, their energies agreed within 0.13 meV per atom in nine of ten, but about one magnetic run in fifty ended in another state."}, "notes": ["The moments are spins alone, and a site's is that within a sphere whose radius is about 0.4 of its atom's shortest bond.", "r²SCAN leaves the 4f electron of trivalent Ce at the Fermi level, which can make an insulator a metal. A partly filled 4f shell has several states in r²SCAN, and a calculation can end in one that is up to 0.1 eV per atom above the lowest.", "The moment on Ce is the spin alone, without the orbital moment, which opposes the spin and is usually larger."], "caution": "Some of these results are doubtful; see the notes after them.", "values": {"magnetic_order": "antiferromagnetic", "kind_of_order_is_decided_in_this_method": false, "net_moment_μB_per_formula_unit": 0.0, "site_moments_μB": {"Ce": [1.01, -1.01]}, "list_of_orders": [{"order": "spins opposed in all of the Ce–Ce pairs at 4.23 Å, all at 4.25 Å and none at 7.92 Å", "energy_meV_per_magnetic_atom": -0.4}, {"order": "the ground state's order (spins opposed in all of the Ce–Ce pairs at 4.23 Å, all at 4.25 Å and all at 7.92 Å)", "energy_meV_per_magnetic_atom": -0.4}, {"order": "spins opposed in all of the Ce–Ce pairs at 4.23 Å, none at 4.25 Å and none at 7.92 Å", "energy_meV_per_magnetic_atom": 0.0}, {"order": "spins opposed in all of the Ce–Ce pairs at 4.23 Å, none at 4.25 Å and all at 7.92 Å", "energy_meV_per_magnetic_atom": 0.0}, {"order": "parallel spins", "energy_meV_per_magnetic_atom": 0}]}, "structure": {"cell": {"a": 7.346, "b": 12.726, "c": 7.926, "beta": 108.08}, "sites": [["K", "2a", 0, 0, 0], ["K", "4g", 0, 0.3296, 0], ["Ce", "4h", 0, 0.1662, 0.5], ["Sc", "2d", 0, 0.5, 0.5], ["Se", "4i", 0.2573, 0, 0.7082], ["Se", "8j", 0.2256, 0.3435, 0.7075]], "relaxed_in": "r²SCAN+rVV10", "starting_structure": "a calculated one from the Alexandria database"}, "ground_state": {"method": "r²SCAN+rVV10", "program": "dft", "energy_above_hull_meV_per_atom": 20}, "notes_on_the_results": {"notes": ["By their coarse meshes of k-points, the list's energies can be several meV off.", "The lowest orders that were compared lie within 1 meV per magnetic atom of each other, so in this method the crystal would order only below about 10 K, if at all, unless other pairs of spins couple more strongly.", "The magnetic order is undecided, since the lowest states are too close to rank with confidence. One of them has a net moment of 2.0 μB per formula unit, and the values are for another. Spins are opposed in all of the Ce–Ce pairs at 4.23 Å and in all at 4.25 Å. The spins form alternating (010) layers, 2.1 to 4.2 Å apart.", "This is the lowest state found from 11 collinear starts. The list's distances and energies, per Ce, are from rougher runs with fewer k-points, on the structure relaxed from parallel spins. With the full k-points, and relaxed only where that promised a gain, this state lies 0.4 meV per Ce below parallel spins. Relaxing this order promised next to no gain, so its structure is the one to which the parallel start relaxed. The gap depends on the order: in r²SCAN+rVV10 and on the same k-points, another state, with a net moment of 2.0 μB per formula unit, has a gap that is 0.08 eV narrower. The list leaves out further states, from 0.0 up.", "Beside the open 4f shell of trivalent Ce, the gap in r²SCAN+rVV10 usually opens at the 4f levels, and one of this size was typically a third of HSE06's in our tests."]}}